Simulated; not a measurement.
{"formula": "TlCaF5", "space_group": "C2/c", "property": "Bader charges", "method": {"name": "r²SCAN, with Bader's analysis of the density", "program": "our DFT code", "known_error": "In our tests on over 100 crystals, our DFT code's and VASP's mean charges of an element differed by 0.01 e in the median, and by about 0.3 e at most, in perchlorates, where our DFT code's match a calculation with all the electrons."}, "notes": ["Sites are numbered by element in the order of the structure's list, and are given only where an element's atoms differ by 0.05 e or more.", "A Bader charge is not an oxidation state: in a salt it's usually smaller, and in an alloy it also counts how the atoms share the space.", "Our own script averages the atoms' charges, and gives any maximum of the density on a bond between two like atoms of a non-metal or metalloid to those atoms.", "The values leave out spin–orbit coupling.", "The remaining notes are on the crystal's structure and ground state.", "The gap of a halide in r²SCAN is typically 25 to 35% too narrow, by our tests."], "values": {"mean_charges_e": {"Tl": 1.98, "Ca": 1.7, "F": -0.74}, "charges_of_unlike_sites_e": {"F1": -0.77, "F2": -0.75, "F3": -0.71}, "mean_basin_volumes_Å3": {"Tl": 15.1, "Ca": 12.0, "F": 17.2}}, "structure": {"cell": {"a": 9.251, "b": 7.006, "c": 7.896, "beta": 112.83}, "sites": [["Tl", "4e", 0, 0.4588, 0.25], ["Ca", "4a", 0, 0, 0], ["F", "4e", 0, 0.1397, 0.25], ["F", "8f", 0.0169, 0.3188, 0.9567], ["F", "8f", 0.2429, 0.4515, 0.3538]], "relaxed_in": "r²SCAN", "starting_structure": "a calculated one from the Alexandria database"}, "ground_state": {"method": "r²SCAN", "program": "our DFT code", "energy_above_hull_meV_per_atom": 63, "magnetic_order": "none"}, "notes_on_the_results": {"notes": ["The basins leave out 4% of the cell, where the density is under 0.001 electrons per bohr³.", "The remaining notes are on the crystal's structure and ground state.", "Another structure of this formula, one built by analogy in space group P2_1/c, lies 7 meV per atom below the crystal."]}, "run_times": {"this_property": ["Our DFT code, r²SCAN single point with Bader charges (14 atoms, 180 k-points): 10 s on 16 vCPUs (Intel Xeon)."]}}